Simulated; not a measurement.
{"formula": "ThS2Br2", "space_group": "C2/m", "property": "one free layer's structure and bands, and the energy to peel it off the crystal", "method": {"name": "r²SCAN+rVV10, with HSE06 for the gap that is marked so", "program": "dft", "known_error": "In our tests its exfoliation energies lay within the wide scatter of measurements for three crystals and 35% under the one measurement for a fourth, the gaps of 11 monolayers were on average a fifth narrower than tunnelling spectra give on a substrate (which itself narrows them), and the ionisation energies of three dichalcogenides were within 0.15 eV of the usual values on a substrate, so that with the narrow gaps their affinities came out 0.4 to 0.6 eV too large, while wide-gap BN's ionisation energy was 1.5 eV too small. Those tests were all without HSE06."}, "notes": ["Here k is in the reciprocal vectors of the layer's cell.", "The layer's other figures leave out spin–orbit coupling.", "The shortest contact between the crystal's layers is S–S.", "The layer was relaxed with about 14 Å of vacuum between its images, keeping its symmetry, and wasn't tested for distortions or unstable vibrations. Its cell is converged to about 0.3% by its stress, with any steps made between relaxations in fixed cells.", "The space group and the ground state are the bulk crystal's, as are the sizes of the errors in the later notes, though their warnings about the method hold for the layer too.", "The remaining notes are on the crystal's structure and ground state.", "The gap in r²SCAN+rVV10 is typically 20 to 30% too narrow, by our tests."], "caution": "Some of these results are doubtful; see the notes after them.", "values": {"exfoliation_energy_meV_per_Å2": 11.4, "exfoliation_energy_meV_per_atom": 54, "layer_band_gap_eV": 2.68, "layer_gap_is_direct": null, "layer_least_direct_gap_eV": 2.69, "layer_least_direct_gap_at": "a point near k = (0.53, −0.27)", "layer_band_gap_hse06_eV": 3.34, "layer_band_gap_with_spin_orbit_eV": 2.69, "layer_ionisation_energy_eV": 6.44, "layer_electron_affinity_eV": 3.76, "layer_magnetic_order": "none", "layer_thickness_between_outermost_nuclei_Å": 4.15, "layer_strain_when_freed_percent": {"least": -0.8, "greatest": 0.8}, "layer_spacing_in_the_crystal_Å": 6.57, "shortest_contact_between_layers_Å": 3.71}, "structure": {"free_layer": {"layer_group_in_its_standard_setting": "c2/m11", "cell": {"a": 7.239, "b": 7.5, "gamma": 118.86}, "columns": ["element", "x", "y", "height_Å"], "atoms": [["Th", 0.1455, 0.291, 0.0], ["Th", 0.8545, 0.709, 0.0], ["S", 0.9676, 0.0, -2.074], ["S", 0.7362, 0.0, -0.831], ["S", 0.2638, 0.0, 0.831], ["S", 0.0324, 0.0, 2.074], ["Br", 0.1175, 0.5948, -1.722], ["Br", 0.5226, 0.4052, -1.722], ["Br", 0.4774, 0.5948, 1.722], ["Br", 0.8825, 0.4052, 1.722]], "relaxed_in": "r²SCAN+rVV10"}, "bulk_crystal": {"cell": {"a": 7.179, "b": 13.245, "c": 7.047, "beta": 111.23}, "sites": [["Th", "4g", 0, 0.1442, 0], ["S", "4i", 0.1327, 0, 0.3176], ["S", "4i", 0.3114, 0, 0.1406], ["Br", "8j", 0.2376, 0.1995, 0.7456]], "relaxed_in": "r²SCAN+rVV10", "starting_structure": "a calculated one, made by putting other elements into a structure from the Materials Project or the Crystallography Open Database and relaxing it with the learned potential PET-OMat"}}, "ground_state": {"method": "r²SCAN+rVV10", "program": "dft", "energy_above_hull_meV_per_atom": 39, "magnetic_order": "none"}, "notes_on_the_results": {"notes": ["The layer's gap comes out indirect, with its valence top at k = (0.5, 0) and its conduction bottom at a point near k = (0.6, −0.3), but by under 0.1 eV, too little for the method to settle.", "In HSE06, by the DFT code, at the same positions and without spin–orbit coupling, the layer's gap is 3.34 eV, direct or nearly so. The crystal's gap in HSE06 is 3.08 eV.", "In the DFT code's r²SCAN+rVV10, the layer's gap is 2.69 eV with spin–orbit coupling and 2.68 eV without."]}, "run_times": {"this_property": ["r²SCAN+rVV10 single point, 6 runs (10 atoms): from 7 s to 11 s (both of those: 80 k-points) on 4 vCPUs (AMD EPYC), summing to 53 s.", "r²SCAN+rVV10 single point, 2 runs (10 atoms, 80 k-points): 6 to 9 s each on 16 vCPUs (AMD EPYC).", "r²SCAN+rVV10 relaxation in a fixed cell, 4 runs (10 atoms, 16 k-points, cell with vacuum): from 9 s (4 steps) to 19 s (5 steps) on 16 vCPUs, summing to 48 s.", "r²SCAN+rVV10 single point with band energies, 4 runs (10 atoms, cell with vacuum): from 12 s (16 k-points, bands at 54 k-points) to 14 s (16 k-points, bands at 61 k-points) on 16 vCPUs (AMD EPYC), summing to 50 s.", "HSE06 single point with band energies (10 atoms, 12 k-points, bands at 4 k-points, cell with vacuum): 20 s on 32 vCPUs (AMD EPYC).", "HSE06 single point with band energies (10 atoms, 36 k-points, bands at 2 k-points): 15 s on 16 vCPUs (AMD EPYC).", "r²SCAN+rVV10+SOC single point with band energies (10 atoms, 9 k-points, bands at 13 k-points, cell with vacuum): 15 s on 16 vCPUs (AMD EPYC).", "Together these used 52 vCPU-minutes."]}}